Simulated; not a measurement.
{"formula": "ZrBe", "space_group": "Cmcm", "property": "altermagnetism and spin splitting", "method": {"name": "r²SCAN", "program": "dft", "known_error": "Its classing of a given order agreed with a second analysis for all 137 antiferromagnets in our tests, so it is as sure as the calculated order and structure."}, "notes": ["The remaining notes are on the crystal's structure and ground state.", "r²SCAN can give a metal moments that are too large, or that the real one lacks, and can choose the wrong order."], "caution": "The crystal's structure or ground state is in some doubt; see the notes after the results.", "values": {"is_altermagnet": false, "largest_spin_moment_within_a_sphere_μB": 0.2}, "structure": {"cell": {"a": 3.348, "b": 10.267, "c": 3.778}, "sites": [["Zr", "4c", 0, 0.1495, 0.25], ["Be", "4c", 0, 0.441, 0.25]], "relaxed_in": "r²SCAN", "starting_structure": "a calculated one from the Open Quantum Materials Database"}, "ground_state": {"method": "r²SCAN", "program": "dft", "energy_above_hull_meV_per_atom": 64, "magnetic_order": "antiferromagnetic", "kind_of_order_is_decided_in_this_method": false}, "notes_on_the_results": {"notes": ["In the calculated order, spins are parallel out to 3.35 Å, and opposed in all of the Zr–Zr pairs at 3.60 Å and in none at 3.78 Å. The real crystal's pattern can be another.", "It isn't an altermagnet, since a translation takes one spin's atoms to the other's, which makes the two spins' bands the same at every k-point. None of the orders that were searched is one.", "The remaining notes are on the crystal's structure and ground state.", "Another structure of this formula, one built by analogy with a form of ZrZn, in space group Pm-3m, lies 32 meV per atom below the crystal.", "The magnetic order is undecided, since the lowest states are too close to rank with confidence."]}}